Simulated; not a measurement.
{"formula": "CdZnTe2", "space_group": "P3m1", "property": "refractive index and optical absorption", "method": {"name": "r²SCAN with spin–orbit coupling, by independent particles, with the shift that would give HSE06's gap without the coupling, and without excitons, local fields or phonons", "program": "dft", "known_error": "In our tests it missed 15 measured gaps of compounds of Tl, Pb or Bi by 0.4 eV on average, mostly too low, and eight refractive indices were 4% too high."}, "notes": ["Each transition is smeared by 0.1 eV, which limits how well an onset is placed.", "The onsets share the error of HSE06's gap. In our tests on 150 semiconductors to which it gave 1 to 4 eV, HSE06 missed the measured gap by 0.3 eV on average, and was up to about 1 eV too narrow in ionic ones.", "The remaining notes are on the crystal's structure and ground state.", "The gap in r²SCAN+rVV10 is typically 20 to 30% too narrow, by our tests.", "With spin–orbit coupling a gap in r²SCAN+rVV10 is usually too narrow, so it needn't be nearer the real one than the gap without."], "caution": "Some of these results are doubtful; see the notes after them.", "values": {"refractive_index_at_long_wavelengths": 2.69, "electronic_permittivity": 7.25, "refractive_index_at_589_nm": 2.96, "refractive_index_at_589_nm_by_polarisation": {"across c": 2.93, "along c": 3.02}, "birefringence_at_long_wavelengths": 0.047, "birefringence_at_589_nm": 0.089, "abbe_number": null, "onset_of_direct_absorption_at_1_per_μm_eV": 1.58, "onset_above_band_gap_eV": 0.17, "onset_of_direct_absorption_at_10_per_μm_eV": 2.98, "direct_absorption_at_589_nm_per_μm": 2.9, "efficiency_of_an_ideal_solar_cell_0.5_μm_thick_by_direct_absorption_percent": 26.4}, "structure": {"cell": {"a": 4.434, "c": 7.355}, "sites": [["Cd", "1a", 0, 0, 0], ["Zn", "1b", "1/3", "2/3", 0.4924], ["Te", "1a", 0, 0, 0.3819], ["Te", "1b", "1/3", "2/3", 0.8508]], "relaxed_in": "r²SCAN+rVV10", "starting_structure": "a calculated one from the Alexandria database"}, "ground_state": {"method": "r²SCAN+rVV10", "program": "dft", "energy_above_hull_meV_per_atom": 25, "magnetic_order": "none"}, "notes_on_the_results": {"notes": ["Every transition is moved up by 0.41 eV, which without the coupling would make the least direct gap 1.69 eV, as in HSE06. The coupling narrows r²SCAN's least direct gap by 0.27 eV, to 1.01 eV, which the shift makes 1.42 eV. It narrows r²SCAN's band gap by 0.27 eV, and the same change turns the 1.69 eV in HSE06 into 1.42 eV.", "Some polarisation reaches 1 per μm at 1.55 eV, and at 1.67 eV all of them do, a spread of 0.12 eV. By axis, it is first reached at 1.55 eV across c and 1.67 eV along c.", "Up to 8 eV, the mean ε₂, smoothed, has a peak of 14 at 4.5 eV.", "Light of 589 nm lies above the direct gap, so the index there is the real part of a complex one, which we haven't tested and which can change fast with the wavelength. The mean index rises by 0.1800 from 656 to 486 nm, for an Abbe number of 10.9, which doesn't count, since the crystal absorbs at or near those wavelengths.", "Sunlight (AM1.5G) offers 32.1 mA/cm² above the band gap of 1.42 eV, of which a film 500 nm thick on a mirror, with no reflection at its front, absorbs 25.7. With only the radiative loss of a perfect absorber with that gap, a film's efficiency would be 26.4%.", "Without the coupling, by the same functional and shift, absorption would reach 1 per μm at 1.81 eV, which is 0.12 eV above its band gap of 1.69 eV; the spread between polarisations would be 0.21 eV; at 589 nm the absorption would be 2.7 per μm and the index 2.97; a film's efficiency would be 24.8%.", "The remaining notes are on the crystal's structure and ground state.", "Another structure of this formula, one from the Materials Project in space group I-42d, lies 22 meV per atom below the crystal."]}, "run_times": {"this_property": ["r²SCAN single point, 2 runs (4 atoms): 3 s (75 k-points) and 6 s (375 k-points) on 4 vCPUs (AMD EPYC).", "r²SCAN single point with band energies, 2 runs (4 atoms, 75 k-points): 4 s (bands at 7 k-points) and 7 s (bands at 68 k-points) on 4 vCPUs (AMD EPYC).", "HSE06 single point (4 atoms, 144 k-points): 12 s on 16 vCPUs (AMD EPYC).", "r²SCAN+SOC single point with band energies (4 atoms, 75 k-points, with a search for the band edges over many further k-points): 6 s on 16 vCPUs (AMD EPYC).", "r²SCAN+SOC single point with independent-particle optics (4 atoms, 144 k-points, 18,000-point k-mesh for the optics, 46 empty bands): 22 min on 16 vCPUs (AMD EPYC).", "r²SCAN single point with independent-particle optics (4 atoms, 144 k-points, 18,000-point k-mesh for the optics, 23 empty bands): 2.0 min on 16 vCPUs (AMD EPYC).", "r²SCAN single point with independent-particle optics (4 atoms, 196 k-points, 23 empty bands): 3.2 min on 4 vCPUs (AMD EPYC).", "Together these used 6.8 vCPU-hours."]}}